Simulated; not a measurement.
{"formula": "Ra2ScO3F", "space_group": "I4mm", "property": "spin–orbit splittings at the band edges", "method": {"name": "r²SCAN with spin–orbit coupling", "program": "dft", "known_error": "In our tests on 11 semiconductors with no atom heavier than tellurium, r²SCAN's split-off energies were typically 5% under the measured ones (in Carrier and Wei, arXiv:cond-mat/0403409), while its gaps are usually too narrow, and its spin splittings have had only one test against measurement (Sakano et al., arXiv:1205.3005)."}, "notes": ["The bands, and so the gap, were made self-consistent with spin–orbit coupling, with no atom moved.", "Coordinates of k are in the reciprocal axes of the conventional cell.", "The remaining notes are on the crystal's structure and ground state.", "Nearly all the compounds of Ra from which the hull is built are copies of like elements' compounds, so a missing competing phase is likelier than usual.", "The gap in r²SCAN is typically 20 to 30% too narrow, by our tests."], "structure": {"cell": {"a": 4.2, "c": 14.019}, "sites": [["Ra", "2a", 0, 0, 0], ["Ra", "2a", 0, 0, 0.2754], ["Sc", "2a", 0, 0, 0.6268], ["O", "2a", 0, 0, 0.4834], ["O", "4b", 0, 0.5, 0.1454], ["F", "2a", 0, 0, 0.8005]], "relaxed_in": "r²SCAN", "starting_structure": "a calculated one, made by putting other elements into a structure from the Materials Project or the Crystallography Open Database, with its cell estimated from like compounds, by learned potentials and a fit to DFT's volumes"}, "values": {"r²SCAN_gap_without_the_coupling_eV": 4.07, "r²SCAN_gap_with_the_coupling_eV": 4.07, "valence_top_at": "near k = (0.44, 0.44, 1)", "conduction_bottom_at": "zone-boundary point k = (0, 0, 1)", "valence_spin_splitting_meV": 8, "conduction_spin_splitting_meV": 0, "conduction_spin_splitting_coefficient_α_eV_Å": "under 0.05"}, "ground_state": {"method": "r²SCAN", "program": "dft", "energy_above_hull_meV_per_atom": 0, "magnetic_order": "none"}, "notes_on_the_results": {"notes": ["Without the coupling, the valence edge at the zone-boundary point k = (0.5, 0.5, 0) has three levels within 289 meV. With it, the second pair of levels there lies 70 meV lower than the first, and the third 336 meV lower. The closest fit to one threefold level has a split-off energy of 229 meV. That doesn't count as a value, since the fit misses one of the levels by 56 meV.", "Without the coupling, the conduction edge isn't a threefold level that lies clear of the other bands, so it gets no split-off energy.", "Spins at the valence edge: the band's two branches lie 8.0 meV apart. The edge lies 0.121 Å⁻¹ from the zone-boundary point k = (0.5, 0.5, 0), where time reversal makes them meet, and 13 meV higher than the band there. That is more than the splitting, so the edge has been moved by something else, and no linear coefficient describes it. Close to that point the band's branches part by 2αk, with α of 0.06 eV Å along [1 −1 0], under 0.05 along [1 1 0], and next to nothing at right angles to both, which doesn't count as the edge's.", "Spins at the conduction edge: the band's two branches lie within 1 meV of each other. Near the zone-boundary point k = (0, 0, 1) they have no splitting that is linear in k, or one with a coefficient under 0.05 eV Å. The fit gives about 0.008, which is too small to be resolved here."]}, "run_times": {"this_property": ["r²SCAN+SOC single point with band energies (7 atoms, 72 k-points, with a search for the band edges over many further k-points): 27 s on 16 vCPUs (AMD EPYC)."]}}